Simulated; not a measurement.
{"formula": "C2H7ClN4O4S", "space_group": "P-1", "property": "relaxed structure and formation energy", "method": {"name": "r²SCAN+rVV10", "program": "dft", "known_error": "On molecular and organic crystals with hydrogen in our tests, none with a Hubbard U, it put 14 formation energies 0.1 eV per atom below their measured enthalpies, and made volumes 5% too small, on average. Its competing phases and elements may have used any of our builds. Put on one zero, their energies agreed within 0.13 meV per atom in nine of ten, but about one magnetic run in fifty ended in another state."}, "notes": ["The hull is built from a list of measured and predicted phases of these elements, in the same method. Most of those were relaxed by a learned potential and then loosely by DFT, which in a few left the potential's cell as it was.", "The formation energy leaves out zero-point energy, which matters with so much hydrogen, and in our tests those of compounds rich in N–H bonds lay 0.06 to 0.19 eV per atom below their measured enthalpies.", "The cohesive energy is relative to free atoms, and not to free molecules.", "An organic compound can lie far above the hull and still keep, since its bonds change only over high barriers.", "The groups are judged by their atoms' distances, and leave out bonds to metals.", "A label such as C1 counts that element's sites, in the structure's order.", "The formation energy is relative to graphite, H₂ molecules, O₂ molecules, N₂ molecules, orthorhombic S₈ and Cl₂ molecules.", "Our list of phases has no other structure of this formula, so none was compared.", "In a crystal of molecules, the gap in r²SCAN+rVV10 was typically 35 to 45% narrower than by G₀W₀ in our tests."], "values": {"formation_energy_eV_per_atom": -0.274, "energy_above_hull_meV_per_atom": 502, "cohesive_energy_eV_per_atom": 3.79, "band_gap_eV": 3.56, "gap_is_direct": false, "least_direct_gap_eV": 3.58, "density_g_per_cm3": 1.88, "volume_Å3_per_atom": 10.17, "magnetic_order": "none", "covalent_groups_of_non_metals_per_formula_unit": {"C2H7N4S": 1, "ClO4": 1}, "dimensions_of_bonding": 0, "is_polar": false, "nearest_neighbours_Å": {"H–N": 1.01, "C–N": 1.31, "O–Cl": 1.43, "C–S": 1.68}, "neighbours": {"C1": "3 N (1 at 1.31, 1 at 1.33 and 1 at 1.36 Å)", "C2": "2 N at 1.33 and 1.38 Å (113° apart) and 1 S at 1.68 Å", "H1, H2, H5 and H6": "1 N at 1.01 to 1.02 Å, facing 1 O at 2.00 to 2.20 Å (N–H···O 132 to 158°)", "H3": "1 N at 1.02 Å, facing 1 S at 2.14 Å (N–H···S 138°)", "H4": "1 N at 1.01 Å, facing 1 O at 1.99 Å (N–H···O 161°)", "H7": "1 N at 1.02 Å, facing 1 S at 2.36 Å (N–H···S 174°)", "O1, O2, O3 and O4": "1 Cl at 1.43 to 1.46 Å", "N1, N3 and N4": "2 H at 1.01 to 1.02 Å (117 to 120° apart) and 1 C at 1.31 to 1.33 Å", "N2": "1 H at 1.02 Å and 2 C at 1.36 and 1.38 Å (C–N–C 130°)", "S": "1 C at 1.68 Å", "Cl": "4 O (1 at 1.43, 2 at 1.45 and 1 at 1.46 Å)"}, "lowest_mixture_of_other_formulas": [{"formula": "NH4Cl", "space_group": "P-43m", "share_of_atoms": 0.316, "formation_energy_eV_per_atom": -0.706, "structure_is_from": "the Materials Project"}, {"formula": "C3H3O3N3", "space_group": "C2/c", "share_of_atoms": 0.21, "formation_energy_eV_per_atom": -0.711, "structure_is_from": "the Materials Project"}, {"formula": "(NH4)2SO4", "space_group": "Pna2_1", "share_of_atoms": 0.197, "formation_energy_eV_per_atom": -0.92, "structure_is_from": "the Materials Project"}, {"formula": "CO2", "space_group": "Pa-3", "share_of_atoms": 0.158, "formation_energy_eV_per_atom": -1.384, "structure_is_from": "the Materials Project"}, {"formula": "N2", "space_group": "P4_2/mnm", "share_of_atoms": 0.079, "formation_energy_eV_per_atom": -0.047, "structure_is_from": "the Materials Project"}, {"formula": "S", "share_of_atoms": 0.04}], "energy_above_that_mixture_meV_per_atom": 502}, "measured": ["Measured at 295 K: a = 5.801 Å, b = 8.451 Å, c = 9.430 Å, α = 109.15°, β = 91.44° and γ = 104.64° (Acta Crystallographica C, 2008; COD 2016633). The relaxed volume is 7.8% smaller. In the measured cell, the relaxed fractional coordinates put every atom but H within 0.27 Å of its measured place, and every H within 0.35 Å. A measured place of H is often rough, above all where it was found with X-rays, which hardly see H and put it too near the atom that it is bonded to. One Cl atom's 4 nearest O in the measured crystal lie at a mean of 1.42 Å, and in the relaxed one the same atoms lie at a mean of 1.45 Å. Either the calculation or the measurement may be at fault, since published coordinates are often much less sure than the cell.", "Measured: volume 11.04 Å³/atom (295 K, diffraction)."], "structure": {"cell": {"a": 5.718, "b": 8.498, "c": 8.868, "alpha": 109.51, "beta": 92.93, "gamma": 105.52}, "sites": [["C", "2i", 0.0652, 0.2404, 0.1963], ["C", "2i", 0.2092, 0.5885, 0.6719], ["H", "2i", 0.0418, 0.4658, 0.1818], ["H", "2i", 0.0671, 0.0125, 0.2236], ["H", "2i", 0.1505, 0.8893, 0.6846], ["H", "2i", 0.1493, 0.3548, 0.7067], ["H", "2i", 0.3122, 0.3545, 0.0783], ["H", "2i", 0.3254, 0.1528, 0.0758], ["H", "2i", 0.3803, 0.403, 0.5934], ["O", "2i", 0.1442, 0.8104, 0.2596], ["O", "2i", 0.2812, 0.5951, 0.0711], ["O", "2i", 0.3759, 0.8825, 0.0666], ["O", "2i", 0.4318, 0.1693, 0.719], ["N", "2i", 0.0109, 0.8895, 0.7523], ["N", "2i", 0.0272, 0.6212, 0.7637], ["N", "2i", 0.2343, 0.2433, 0.0989], ["N", "2i", 0.2564, 0.4417, 0.6644], ["S", "2i", 0.3613, 0.7186, 0.5792], ["Cl", "2i", 0.3456, 0.7813, 0.1712]], "relaxed_in": "r²SCAN+rVV10", "before_relaxation": {"source": "a measured one from the Crystallography Open Database", "space_group": "P-1", "cell": {"a": 5.801, "b": 8.451, "c": 9.43, "alpha": 109.15, "beta": 91.44, "gamma": 104.64}, "sites": [["C", "2i", 0.063, 0.2376, 0.2004], ["C", "2i", 0.2106, 0.5899, 0.6682], ["H", "2i", 0.018, 0.448, 0.201], ["H", "2i", 0.064, 0.029, 0.224], ["H", "2i", 0.114, 0.887, 0.684], ["H", "2i", 0.188, 0.389, 0.705], ["H", "2i", 0.267, 0.32, 0.08], ["H", "2i", 0.298, 0.16, 0.087], ["H", "2i", 0.356, 0.41, 0.608], ["O", "2i", 0.1475, 0.794, 0.2455], ["O", "2i", 0.2814, 0.5916, 0.0601], ["O", "2i", 0.3649, 0.8803, 0.0686], ["O", "2i", 0.4486, 0.1901, 0.7477], ["N", "2i", 0.0057, 0.8895, 0.7504], ["N", "2i", 0.0335, 0.6248, 0.7619], ["N", "2i", 0.2312, 0.2417, 0.1086], ["N", "2i", 0.2601, 0.445, 0.6611], ["S", "2i", 0.3491, 0.7165, 0.5752], ["Cl", "2i", 0.3387, 0.7695, 0.1573]]}}, "notes_on_the_results": {"notes": ["DFT reaches this structure both by itself and after a learned potential has taken the relaxation's first steps. No distortion of lower symmetry was looked for, except any that an order of spins or orbitals brings, so the crystal may be unstable against one.", "Its volume ends 8% smaller than in the measured structure from which it began. The calculation leaves out thermal and zero-point expansion.", "Through its 3 N, C1 shares a corner with 1 C (C–N–C 130°). Through its 2 N and 1 S, C2 shares a corner with 1 C (C–N–C 130°). Through its 4 O, Cl shares no corner.", "The strongest bonds, judged by their lengths, form separate C₂H₇N₄S and ClO₄ groups, and the shortest contact between those is H–O at 1.99 Å. Between atoms other than H it is O–O at 2.76 Å.", "The relaxed crystal is itself among the listed phases, and the Materials Project or the COD lists a sample in its space group.", "No moments survive from a start with parallel spins.", "The band gap is indirect, from the zone-boundary point k = (0.5, 0, −0.5) to the zone-boundary point k = (0.5, −0.5, 0.5). The least direct gap lies at the zone-boundary point k = (0.5, 0, 0). Here k is in the reciprocal axes of the conventional cell."]}, "run_times": {"relaxation_and_ground_state": ["The learned potential PET-MAD, first guess at the structure, which DFT may not use (38 atoms): 26 s on 4 vCPUs (Intel Xeon).", "r²SCAN+rVV10 single point, 2 runs (38 atoms, spin-polarised): 11 s (24 k-points) and 13 s (30 k-points) on 16 vCPUs (Intel Xeon).", "r²SCAN+rVV10 relaxation, 5 runs (38 atoms): from 10 s (36 k-points, 2 steps) to 52 s (24 k-points, 11 steps) on 16 vCPUs, summing to 1.9 min.", "r²SCAN+rVV10 single point with band energies, 3 runs (38 atoms, 36 k-points): from 11 s (bands at 45 k-points) to 29 s (bands at 117 k-points) on 16 vCPUs, summing to 53 s.", "Together these used 53 vCPU-minutes."]}}